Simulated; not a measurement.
{"formula": "Cu2IrO5", "space_group": "C2/c", "property": "relaxed structure and formation energy", "method": {"name": "r²SCAN", "program": "Our DFT code, and our DFT code for spin–orbit coupling, in r²SCAN's locally collinear form", "known_error": "On oxides and halides in our tests, it missed measured formation enthalpies by 0.07 eV per atom and volumes by 1% on average. Its competing phases and elements may have used any of our builds. Put on one zero, their energies agreed within 0.13 meV per atom in nine of ten, but about one magnetic run in fifty ended in another state."}, "notes": ["A learned potential took the relaxation's first steps, and DFT finished it. No distortion of lower symmetry was looked for, except any that an order of spins or orbitals brings, so the crystal may be unstable against one.", "The values with spin–orbit coupling rest on a further run, with no atom moved and the spins started along c. All the others leave it out. In our tests on six compounds, our DFT code and VASP differed by 0.01 eV per atom on average in the coupling's effect on the formation energy.", "The hull is built from a list of measured and predicted phases of these elements, in the same method. Most of those were relaxed by a learned potential and then loosely by DFT, which in a few left the potential's cell as it was.", "In our tests the cohesive energies of 22 transition metals missed by 0.4 eV per atom on average, and a compound carries its elements' errors in proportion.", "The states at the Fermi level are averaged over about 0.1 eV.", "A label such as O1 counts that element's sites, in the structure's order.", "The formation energy is relative to fcc Cu, fcc Ir and O₂ molecules.", "Our list of phases has no other structure of this formula, so none was compared.", "r²SCAN binds monovalent Cu in oxides too weakly against divalent Cu and the metal, by about 0.1 eV for each Cu atom in our test against measurement. So it makes Cu₂O unstable against CuO and Cu, though the real one is stable.", "Without a U, r²SCAN can turn an insulating oxide or halide with moments into a metal.", "r²SCAN can give a metal moments that are too large, or that the real one lacks, and can choose the wrong order."], "values": {"formation_energy_eV_per_atom": -0.695, "energy_above_hull_meV_per_atom": 70, "cohesive_energy_eV_per_atom": 4.33, "band_gap_eV": 0.0, "states_at_fermi_level_per_eV_per_atom": 0.41, "unenhanced_sommerfeld_coefficient_mJ_per_K2_per_mol_of_atoms": 0.98, "density_g_per_cm3": 8.02, "volume_Å3_per_atom": 10.33, "magnetic_order": "antiferromagnetic", "kind_of_order_is_decided_in_this_method": true, "net_moment_μB_per_formula_unit": 0.0, "formation_energy_with_spin_orbit_eV_per_atom": -0.708, "band_gap_with_spin_orbit_eV": 0.0, "states_at_fermi_level_with_spin_orbit_per_eV_per_atom": 0.45, "dimensions_of_bonding": 3, "is_polar": false, "nearest_neighbours_Å": {"Cu–O": 1.87, "Ir–O": 1.88}, "neighbours": {"Cu": "6 O (5 at 1.87 to 2.04 and 1 at 2.30 Å) [CuO₆ octahedron, uneven bonds, angles 75 to 103°]", "Ir": "6 O (2 at 1.88, 2 at 1.96 and 2 at 2.01 Å) [IrO₆ octahedron, angles 83 to 97°]", "O1": "2 Ir at 1.96 Å (126° apart) and 2 Cu at 2.30 Å", "O2": "3 Cu (2 at 2.00 and 1 at 2.04 Å) and 1 Ir at 2.01 Å", "O3": "2 Cu at 1.87 and 2.01 Å and 1 Ir at 1.88 Å"}, "shortest_distances_of_other_pairs_Å": {"Cu–Cu": 2.67, "Cu–Ir": 2.96, "Ir–Ir": 3.49}, "lowest_mixture_of_other_formulas": [{"formula": "CuIr2O6", "space_group": "P4_2/mnm", "share_of_atoms": 0.562, "formation_energy_eV_per_atom": -0.84, "structure_is_by_analogy": true}, {"formula": "Cu3O4", "space_group": "P2_1/c", "share_of_atoms": 0.438, "formation_energy_eV_per_atom": -0.668, "structure_is_by_analogy": true}], "energy_above_that_mixture_meV_per_atom": 70}, "structure": {"cell": {"a": 9.669, "b": 5.281, "c": 6.977, "beta": 111.84}, "sites": [["Cu", "8f", 0.1281, 0.4767, 0.2183], ["Ir", "4a", 0, 0, 0], ["O", "4e", 0, 0.8306, 0.25], ["O", "8f", 0.0781, 0.3366, 0.4507], ["O", "8f", 0.1899, 0.1389, 0.1454]], "relaxed_in": "r²SCAN", "before_relaxation": {"source": "a calculated one from the Alexandria database", "space_group": "C2/c", "cell": {"a": 9.794, "b": 5.408, "c": 7.063, "beta": 112.31}, "sites": [["Cu", "8f", 0.1299, 0.473, 0.2204], ["Ir", "4a", 0, 0, 0], ["O", "4e", 0, 0.8396, 0.25], ["O", "8f", 0.0737, 0.3354, 0.4506], ["O", "8f", 0.1911, 0.134, 0.1441]]}}, "notes_on_the_results": {"notes": ["The spins' common axis was held where it started, and another may be lower in energy.", "With spin–orbit coupling, Ir's spin density can point many ways within each atom, and r²SCAN has no unique form for that. The run with it takes the locally collinear form, which follows the spin's direction at each point. The gap and Ir's spin can depend strongly on that choice, and on the code. The projected form, which is our DFT code's default and takes only the spin along one axis, tends to give narrower gaps, and the multicollinear form wider ones. None is known to be the most accurate. We haven't tested this form's energies or densities of states against another code.", "Through its 6 O, Cu shares a face with 1 Cu, edges with 1 Cu and 2 Ir, and corners with 4 Cu (Cu–O–Cu 122 to 126°) and 3 Ir. Through its 6 O, Ir shares edges with 4 Cu, and corners with 6 Cu and 2 Ir (Ir–O–Ir 126°).", "In its magnetic order, a distortion strains the crystal by up to 1.0% and shifts atoms by up to 0.05 Å, which is averaged out in the structure that is given. Before that averaging, half of Cu has 6 O (5 at 1.87 to 2.04 and 1 at 2.36 Å) and half has 6 O at 1.87 to 2.24 Å."]}, "run_times": {"relaxation_and_ground_state": ["The learned potential PET-MAD, first guess at the structure, which DFT may not use (16 atoms): 14 s on 4 vCPUs (AMD EPYC).", "Our DFT code, r²SCAN single point, 2 runs (16 atoms): 15 s (180 k-points, light settings) and 17 s (60 k-points, spin-polarised) on 4 vCPUs (AMD EPYC).", "Our DFT code, r²SCAN single point, 24 runs (spin-polarised): from 10 s (16 atoms, 180 k-points, light settings) to 75 s (32 atoms, 270 k-points) on 16 vCPUs (AMD EPYC), summing to 9.0 min.", "Our DFT code, r²SCAN relaxation, 2 runs (spin-polarised): 48 s (16 atoms, 245 k-points, 6 steps) and 1.8 min (32 atoms, 120 k-points, 8 steps) on 16 vCPUs.", "Our DFT code, r²SCAN single point (32 atoms, 90 k-points, spin-polarised, light settings): 5.4 min on 16 vCPUs (Intel Xeon).", "Our DFT code, r²SCAN single point with band energies, 2 runs (32 atoms, 270 k-points, bands at 182 k-points, spin-polarised): 90 to 96 s each on 16 vCPUs (AMD EPYC).", "Our DFT code, r²SCAN single point (32 atoms, 64 k-points, with the density of states on a finer mesh, spin-polarised): 2.2 min on 16 vCPUs (Intel Xeon).", "Our DFT code, r²SCAN+SOC single point (32 atoms, 64 k-points, with the density of states on a finer mesh): 42 min on 16 vCPUs (Intel Xeon).", "Together these used 17 vCPU-hours."]}}